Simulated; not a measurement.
{"reaction": "GaF2 → GaF + F", "what": "Loss of F from gallium difluoride as a radical, in the gas", "about": "Each species is calculated as one uncharged molecule in vacuum, in its lowest form found, whatever its form in a real solid, liquid or vapour. Molecules are chosen to fill series, and some have never been made.", "series": ["Loss of F from MF2 as a radical, in the gas", "Loss of X from GaX2 as a radical, in the gas", "Loss of F from GaFₙ as a radical, in the gas"], "method": {"program": "The DFT code, in Gaussian basis sets, with all electrons and scalar relativity (X2C).", "structures": "Shapes, conformers and spins were searched with the learned potential OrbMol-v2. The lowest few of each spin were then relaxed in PBE0-D3(BJ), which also gave the harmonic vibrations. That used x2c-TZVPPall on C and H, and the energies' basis on other atoms.", "energies": "Single points on those structures, each with a search for lower electronic states, in x2c-TZVPPall (quadruple zeta from K on) with added diffuse functions, and with no counterpoise correction. Open shells are unrestricted, and so is a singlet where that lowers it. Each species has the spin that is lowest in ωB97M-V, which is the main method. ωB97M(2) is a double hybrid.", "CCSD(T)": "On restricted Hartree–Fock orbitals, in x2c-TZVPPall, plus MP2's change on going to x2c-QZVPPall with added diffuse functions. Hf to Hg instead have cc-pwCVTZ-PP and cc-pwCVQZ-PP, with core potentials. The valence is correlated, with any shells just under it, and the rest is frozen. It isn't extrapolated to a complete basis.", "thermal_terms": "An ideal gas at 1 bar, of rigid rotors with PBE0-D3(BJ)'s unscaled harmonic vibrations. The entropy of modes under about 100 cm⁻¹ is damped by Grimme's formula. Only one conformer counts, so entropies and free energies of floppy molecules are rough. All the methods share these terms, and the spin–orbit shift.", "charges_and_bond_orders": "Intrinsic charges and spin populations come from the DFT code's own form of intrinsic atomic orbitals, and bond orders are Wiberg–Mayer indices in similar orbitals.", "spin_orbit_coupling": "Only degenerate radicals' first-order lowering is counted, from their PBE0 orbitals, or for a free atom from the DFT code's built-in PBE atom."}, "check_against_measurements": "This reaction counts as unchecked, as the check had too few cases like it. On 36 measured main-group bond enthalpies (nearly all to H, halogens or alkyls, and none of them to Ga or In), ωB97M-V is off by a mean of 10 kJ/mol (3.1%), and passes the marks that were set beforehand.", "check_of_the_search": "Of 139 random reactions that were searched again, with 2.5 times the effort and other random starts, 0 of 263 species and 2 of 32 saddles came out over 4 kJ/mol lower. The largest fall in a barrier was 41 kJ/mol (13%). The reaction enthalpies moved by a mean of 0.1 kJ/mol (0.04%). That leaves out 1 whose repeat hadn't ended.", "products_less_reactants": {"enthalpy_at_298_K_kJ_per_mol": {"ωB97M-V": 275.3, "PBE0-D3(BJ)": 282.4, "r²SCAN-D4": 302.6, "ωB97M(2)": 280.2, "CCSD(T)": 270.5}, "agreement": "The 5 values agree on its sign. They span 32 kJ/mol, or 12% of ωB97M-V's.", "its_parts_kJ_per_mol": {"ωB97M-V electronic energy": 278.9, "spin–orbit shift": -1.7, "PBE0-D3(BJ) zero-point energy": -5.3, "heating to 298 K": 3.4}, "PBE0-D3(BJ)_entropy_at_298_K_J_per_mol_K": 108, "ωB97M-V_Gibbs_energy_at_1_bar_kJ_per_mol": {"298 K": 243, "500 K": 221, "700 K": 199}, "D3(BJ)_dispersion's_part_of_PBE0's_value_kJ_per_mol": 1.0}, "the_broken_bond_in_PBE0-D3(BJ)": {"ligand": "F", "distances_Å": {"Ga–F": 1.749}, "bond_order": 0.77, "relaxed_force_constant_N_per_m": 382, "ligand's_intrinsic_charge_e": -0.54, "ligand's_Bader_charge_e": -0.7, "electronic_energy_to_part_the_unrelaxed_fragments_kJ_per_mol": 286, "their_relaxation_afterwards_kJ_per_mol": {"the rest": -1, "the ligand": 0}}, "ceilings_on_the_rate": {"method": "A rough ceiling, as no path was searched: the equilibrium constant, times the rate at which the two products would rejoin if every collision of hard spheres 5 Å across did so, and at most kT/h. A barrier to rejoining, a change of spin or the need to line up makes the real rate lower, perhaps by powers of ten. It's the forward rate alone, in the high-pressure limit, so a small molecule at a reactor's pressure can be far slower, and a surface far faster. The rates aren't checked against measurements, and an error of 10 kJ/mol changes one 8-fold at 300 °C. The methods share their entropies, whose error can be tenfold too, and isn't in the spread.", "200 °C": {"log10_of_the_rate_per_s": {"ωB97M-V": -14.8, "PBE0-D3(BJ)": -15.5, "r²SCAN-D4": -17.8, "ωB97M(2)": -15.3, "CCSD(T)": -14.2}, "spread_across_methods_in_powers_of_ten": 3.5, "in_ωB97M-V": {"set_by": "the products' parting", "ΔH_kJ_per_mol": 276, "log10_of_the_prefactor_of_exp(−ΔH/RT)_per_s": 15.8}}, "300 °C": {"log10_of_the_rate_per_s": {"ωB97M-V": -9.5, "PBE0-D3(BJ)": -10.1, "r²SCAN-D4": -11.9, "ωB97M(2)": -9.9, "CCSD(T)": -9.0}, "spread_across_methods_in_powers_of_ten": 2.9, "in_ωB97M-V": {"set_by": "the products' parting", "ΔH_kJ_per_mol": 277, "log10_of_the_prefactor_of_exp(−ΔH/RT)_per_s": 15.8}}, "400 °C": {"log10_of_the_rate_per_s": {"ωB97M-V": -5.7, "PBE0-D3(BJ)": -6.3, "r²SCAN-D4": -7.9, "ωB97M(2)": -6.1, "CCSD(T)": -5.4}, "spread_across_methods_in_powers_of_ten": 2.5, "in_ωB97M-V": {"set_by": "the products' parting", "ΔH_kJ_per_mol": 277, "log10_of_the_prefactor_of_exp(−ΔH/RT)_per_s": 15.7}}}, "species": [{"species": "GaF2", "name": "gallium difluoride", "formula": "F2Ga", "spin": "doublet", "⟨S²⟩_in_ωB97M-V": 0.753, "starts_relaxed": {"by the learned potential": 8, "by DFT, until clearly higher": 3}, "in_PBE0-D3(BJ)": {"bonds_to_the_centre": [{"ligand": "F", "count": 2, "distances_Å": {"Ga–F": 1.749}, "bond_order": 0.77, "relaxed_force_constant_N_per_m": 382, "ligand's_intrinsic_charge_e": -0.54}], "angles_degrees": {"F–Ga–F": [117]}, "centre's_charge_e": {"intrinsic": 1.08, "Bader": 1.41}, "centre's_intrinsic_spin_population": 0.78, "dipole_moment_D": 2.44, "highest_filled_level_eV": -7.85, "orbital_gap_eV": 3.43, "zero_point_energy_kJ_per_mol": 8.9, "entropy_at_298_K_J_per_mol_K": 279, "strongest_harmonic_infrared_bands_[cm⁻¹,km/mol]": [[177, 22], [640, 46], [678, 124]], "atoms_Å": "Ga 0.000 0.000 0.000; F 1.318 -1.148 -0.064; F -0.384 0.686 1.563"}}, {"species": "GaF", "name": "gallium monofluoride", "formula": "FGa", "spin": "singlet", "spins_tried": ["singlet", "triplet"], "starts_relaxed": {"by the learned potential": 14, "by DFT, until clearly higher": 2}, "in_PBE0-D3(BJ)": {"bonds_to_the_centre": [{"ligand": "F", "count": 1, "distances_Å": {"Ga–F": 1.783}, "bond_order": 0.75, "relaxed_force_constant_N_per_m": 327, "ligand's_intrinsic_charge_e": -0.59}], "centre's_charge_e": {"intrinsic": 0.59, "Bader": 0.77}, "dipole_moment_D": 2.36, "highest_filled_level_eV": -7.95, "orbital_gap_eV": 6.53, "zero_point_energy_kJ_per_mol": 3.6, "entropy_at_298_K_J_per_mol_K": 228, "strongest_harmonic_infrared_bands_[cm⁻¹,km/mol]": [[610, 129]], "atoms_Å": "Ga 0.000 0.000 0.000; F -0.144 -1.526 0.911"}}, {"species": "F", "name": "fluorine atom", "formula": "F", "smiles": "[F]", "spin": "doublet", "⟨S²⟩_in_ωB97M-V": 0.752}], "run_times": ["search over shapes, conformers and spins, with the learned potential OrbMol-v2, 2 runs (2 to 3 atoms): 9 to 14 s each on 4 vCPUs (AMD EPYC, Intel Xeon).", "PBE0-D3(BJ) relaxations and vibrations, in the DFT code, 3 runs (1 to 3 atoms): 4 to 56 s each on 4 vCPUs (AMD EPYC).", "single points in four functionals, with PBE0's charges and bond orders, in the DFT code, 3 runs (1 to 3 atoms): 3 to 18 s each on 4 vCPUs (AMD EPYC).", "CCSD(T) in a triple-zeta basis, and MP2 in a quadruple-zeta one, in the DFT code, 3 runs (1 to 3 atoms): 4 to 12 s each on 4 vCPUs (AMD EPYC).", "PBE0-D3(BJ) single points of the two unrelaxed fragments, in the DFT code (2 atoms): 5 s on 4 vCPUs (AMD EPYC)."]}